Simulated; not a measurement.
{"formula": "Cs5FeO4", "space_group": "P2_1/c", "property": "orbital make-up of the electronic states", "method": {"name": "r²SCAN+U+rVV10 (U = 2.5 eV on Fe), with Löwdin's projections of the states", "program": "our DFT code", "known_error": "In our tests on eleven compounds of Cr to Ni, VASP's U, which acts on other orbitals than our DFT code's, gave the d states 1 to 9 points more of the valence edge, in one made the lowest empty state another band's, and moved the d states' centre up by up to 0.4 eV and the anion's p down by up to 0.6 in the five where those were compared, while another choice of orbitals often changes a share by 10 to 60% of itself."}, "notes": ["Our DFT code projects the states on free atoms' orbitals, made orthogonal by Löwdin's method, and our own script averages over energy, so counts and shares are approximate.", "A shell's centre is the mean energy of the middle 80% of its filled states, over all its element's atoms, and its marks are the means around their 10% and 90% points. Its count includes its share of the bonds, so a formally empty shell has one too.", "What a shell has below the lowest energy that is counted, as in the 2s bands of N, O and F, is left out, so its count can be short.", "Energies are from the valence-band top, and states are counted down to −12 eV, or −17 for Cs 5p. A shell may have gaps between its marks, so its centre is a mean and needn't be a level. Weight in a distant band can pull a mark far out, and the centre too.", "The U lowers the filled states of the shell that it acts on and raises the empty ones, so these figures depend on its size.", "The shares of the highest filled and the lowest empty state are means over any states that are degenerate with them. Those within 0.3 eV can differ, since a flatter band nearby can outweigh that state.", "The empty d shell of Cs isn't projected on, so the other atoms' shares take in part of that weight.", "These states are calculated without spin–orbit coupling, which would split Cs 5p.", "The remaining notes are on the crystal's structure and ground state.", "In our tests on oxides, the gap in r²SCAN with a U missed measured ones by 0.5 eV on average, and was about as often too wide as too narrow.", "r²SCAN+U+rVV10 can choose the wrong magnetic order, or give one to a crystal that really has none."], "caution": "Some of these results are doubtful; see the notes after them.", "values": {"filled_shells": {"Cs 5p": {"electrons_per_atom": 5.9, "centre_eV": -8.69, "lower_mark_eV": -9.6, "upper_mark_eV": -8.0}, "Fe 3d": {"electrons_per_atom": 5.8, "centre_eV": -4.53, "lower_mark_eV": -5.3, "upper_mark_eV": -0.8}, "O 2p": {"electrons_per_atom": 5.3, "centre_eV": -1.4, "lower_mark_eV": -3.3, "upper_mark_eV": -0.3}}, "shares_within_0.3_eV_of_the_valence_band_top_percent": {"O 2p": 77, "Fe 3d": 15, "the rest": 8}, "shares_within_0.3_eV_of_the_conduction_band_bottom_percent": {"O 2p": 3, "Fe 3d": 2, "the rest": 95}, "shares_of_the_highest_filled_state_percent": {"O 2p": 77, "Fe 3d": 15, "the rest": 8}, "shares_of_the_lowest_empty_state_percent": {"O 2p": 1, "the rest": 98}}, "structure": {"cell": {"a": 8.736, "b": 10.64, "c": 11.118, "beta": 97.4}, "sites": [["Cs", "4e", 0.036, 0.1689, 0.0334], ["Cs", "4e", 0.1124, 0.0065, 0.3605], ["Cs", "4e", 0.2732, 0.6475, 0.2379], ["Cs", "4e", 0.3926, 0.5348, 0.6376], ["Cs", "4e", 0.4432, 0.1906, 0.5241], ["Fe", "4e", 0.2199, 0.1701, 0.7694], ["O", "4e", 0.0202, 0.2326, 0.7854], ["O", "4e", 0.2048, 0.0766, 0.6206], ["O", "4e", 0.2888, 0.0637, 0.9054], ["O", "4e", 0.363, 0.1969, 0.258]], "relaxed_in": "r²SCAN+U+rVV10 (U = 2.5 eV on Fe)", "starting_structure": "a calculated one from the Materials Project"}, "ground_state": {"method": "r²SCAN+U+rVV10", "program": "our DFT code", "energy_above_hull_meV_per_atom": 0, "magnetic_order": "antiferromagnetic"}, "notes_on_the_results": {"notes": ["The highest energy at which Cs 5p holds most of the states is −7.86 eV, and the next band begins 2.45 eV above that.", "The rest of the states lies in shells that aren't named, such as most elements' outer s, or in no orbital, as between the atoms. At the conduction-band bottom it is so large that the named shells are a poor description. Most metals' empty p shells aren't projected on, so their neighbours' counts and shares take in part of that weight."]}, "run_times": {"this_property": ["Our DFT code, r²SCAN+U+rVV10 single point with density of states (80 atoms, 3×3×3 k-mesh, 120-point k-mesh for the density of states, spin-polarised): 9.7 min on 32 vCPUs (AMD EPYC)."]}}